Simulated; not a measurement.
{"formula": "Ag2MgSiS4", "space_group": "I-4", "property": "effective masses", "method": {"name": "r²SCAN without spin–orbit coupling or phonons, as the bare bands' conductivity masses, averaged over each edge's carriers at 300 K", "program": "The DFT code and BoltzTraP2 26.3.1", "known_error": "In our tests against HSE06 with spin–orbit coupling, r²SCAN's mean masses were 8% off for the electrons of 12 semiconductors and 13% off for the holes of nine, which were mostly too light."}, "notes": ["A carrier's mass is the harmonic mean over directions.", "The distance to the next band is the least at one k-point, among the states within 0.1 eV of the edge.", "Coordinates of k are in the reciprocal axes of the conventional cell.", "The remaining notes are on the crystal's structure and ground state.", "r²SCAN puts Cu's and Ag's filled d levels too high, so such a compound's gap is typically 0.6 to 1.1 eV too narrow, and can close."], "structure": {"cell": {"a": 5.713, "c": 10.619}, "sites": [["Ag", "2a", 0, 0, 0], ["Ag", "2c", 0, 0.5, 0.25], ["Mg", "2b", 0, 0, 0.5], ["Si", "2d", 0, 0.5, 0.75], ["S", "8g", 0.2089, 0.276, 0.6348]], "relaxed_in": "r²SCAN", "starting_structure": "a calculated one from the Alexandria database"}, "values": {"electron_mass_mₑ": 0.26, "electron_masses_by_direction_mₑ": {"in the ab plane": 0.26, "along c": 0.28}, "electron_density_of_states_mass_mₑ": 0.26, "effective_density_of_conduction_states_at_300_K_per_cm3": 3.3e+18, "conduction_bottom_at": "Γ", "distance_to_the_next_conduction_band_eV": 0.76, "hole_mass_mₑ": 1.5, "hole_masses_by_direction_mₑ": {"in the ab plane": 1.2, "along c": 2.7}, "hole_density_of_states_mass_mₑ": 3.4, "effective_density_of_valence_states_at_300_K_per_cm3": 1.6e+20, "valence_top_at": "near k = (0.54, 0.04, 0)", "distance_to_the_next_valence_band_eV": 0.54}, "ground_state": {"method": "r²SCAN", "program": "dft", "energy_above_hull_meV_per_atom": 6, "magnetic_order": "none"}, "run_times": {"this_property": ["r²SCAN single point with band energies, 3 runs (8 atoms, 4×4×4 k-mesh): from 7 s (bands at 48 k-points) to 13 s (bands at 75 k-points) on 4 vCPUs (AMD EPYC), summing to 27 s.", "r²SCAN single point with band energies, 4 runs (8 atoms, 4×4×4 k-mesh): from 15 s (bands at 285 k-points) to 21 s (bands at 320 k-points) on 16 vCPUs, summing to 72 s.", "BoltzTraP2, band interpolation and Boltzmann transport (8 atoms, 4 bands, 622 irreducible k-points): 22 s on 4 vCPUs (Intel Xeon).", "Together these used 22 vCPU-minutes."]}}